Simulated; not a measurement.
{"formula": "SrFe4Sn6", "space_group": "Fmm2", "property": "magnetic ground state among collinear orders", "method": {"name": "r²SCAN", "program": "dft", "known_error": "On metals of V to Ni other than oxides and halides in our tests, it told rightly whether a magnet has a net moment or is an antiferromagnet in 82 of 96, made strong magnets' net moments 14% too large on average, and gave moments to 13 of 22 that have no magnetic order. Its competing phases and elements may have used any of our builds. Put on one zero, their energies agreed within 0.13 meV per atom in nine of ten, but about one magnetic run in fifty ended in another state."}, "notes": ["The moments are spins alone, and a site's is that within a sphere whose radius is about 0.4 of its atom's shortest bond.", "A label such as Fe2 counts that element's sites, in the structure's order.", "The values with spin–orbit coupling rest on a further run, with no atom moved and the spins started along c. All the others leave it out.", "Moments that are too large can reverse the polarisation's sign, as they do in iron.", "r²SCAN puts the magnetic metals Cr, Fe and Co too low in energy beside many of their compounds, so one that has been made can seem unstable, most of all where that element is among its competing phases. r²SCAN puts grey tin, the reference for Sn, about 0.1 eV per atom too far below white tin, the metal (against the real difference in Mehl et al., arXiv:2010.07168). So a metal's formation energy can be about 0.1 eV too high for each Sn atom, as our fit to measured intermetallics also finds, with a wide scatter. That changes its energy above the hull only where elemental Sn is a competing phase.", "In our tests r²SCAN made most magnetic metals' net moments too large, a few by over half. A weak moment can be several times too large, and even a large one may not be real."], "caution": "Some of these results are doubtful; see the notes after them.", "values": {"magnetic_order": "ferromagnetic", "kind_of_order_is_decided_in_this_method": true, "net_moment_μB_per_formula_unit": 9.87, "magnetisation_T": 0.49, "site_moments_μB": {"Fe2": 2.77, "Fe1": 2.49, "Sn3": -0.05}, "spin_polarisation_at_fermi_level_percent": -8, "with_spin_orbit": {"sizes_of_spin_moments_μB": {"Fe": {"from": 2.5, "to": 2.78}}, "net_spin_moment_μB_per_formula_unit": 9.97}, "without_it_on_the_same_k_points": {"sizes_of_spin_moments_μB": {"Fe": {"from": 2.5, "to": 2.78}}, "net_spin_moment_μB_per_formula_unit": 9.97}, "list_of_orders": [{"order": "parallel spins", "energy_meV_per_magnetic_atom": 0}, {"order": "spins opposed in none of the Fe1–Fe2 pairs at 2.43 Å, all at 5.09 Å, none at 5.12 Å and all of the Fe1–Fe1 pairs at 5.23 Å", "energy_meV_per_magnetic_atom": 16.2}, {"order": "spins opposed in none of the Fe1–Fe2 pairs at 2.43 Å, all at 5.09 Å, all at 5.12 Å and none of the Fe1–Fe1 pairs at 5.23 Å", "energy_meV_per_magnetic_atom": 38}, {"order": "spins opposed in all of the Fe1–Fe2 pairs at 2.43 Å, all at 5.09 Å, none at 5.12 Å and all of the Fe1–Fe1 pairs at 5.23 Å", "energy_meV_per_magnetic_atom": 254}]}, "structure": {"cell": {"a": 9.592, "b": 10.329, "c": 9.53}, "sites": [["Sr", "4a", 0, 0, 0], ["Fe", "8c", 0, 0.149, 0.4456], ["Fe", "8d", 0.1297, 0, 0.5941], ["Sn", "8b", 0.25, 0.25, 0.0085], ["Sn", "8c", 0, 0.2099, 0.7232], ["Sn", "8d", 0.1882, 0, 0.304]], "relaxed_in": "r²SCAN", "starting_structure": "a calculated one from the Alexandria database"}, "ground_state": {"method": "r²SCAN", "program": "dft", "energy_above_hull_meV_per_atom": 159}, "notes_on_the_results": {"notes": ["By their coarse meshes of k-points, the list's energies can be several meV off.", "The polarisation is averaged over about 0.1 eV, and is negative since it favours the minority spin.", "The crystal's relaxation began in space group Cm with 11 atoms in the primitive cell, and ended within 0.03 Å of the higher symmetry of space group Fmm2.", "This is the lowest state found from 14 collinear starts. The list's distances and energies, per Fe, are from rougher runs with fewer k-points, on the structure relaxed from parallel spins. With the two compared states relaxed and with the full k-points, the best other state lies 12.0 meV per Fe higher. The list leaves out further states, from +39 up."]}}